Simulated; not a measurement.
{"formula": "SnSbO2Br", "space_group": "Cmcm", "property": "Bader charges", "method": {"name": "r²SCAN, with Bader's analysis of the density", "program": "our DFT code", "known_error": "In our tests on over 100 crystals, our DFT code's and VASP's mean charges of an element differed by 0.01 e in the median, and by about 0.3 e at most, in perchlorates, where our DFT code's match a calculation with all the electrons."}, "notes": ["A Bader charge is not an oxidation state: in a salt it's usually smaller, and in an alloy it also counts how the atoms share the space.", "Our own script averages the atoms' charges, and gives any maximum of the density on a bond between two like atoms of a non-metal or metalloid to those atoms.", "The values leave out spin–orbit coupling.", "The remaining notes are on the crystal's structure and ground state.", "The gap in r²SCAN is typically 20 to 30% too narrow, by our tests."], "values": {"mean_charges_e": {"Sn": 1.41, "Sb": 1.91, "O": -1.31, "Br": -0.7}, "mean_basin_volumes_Å3": {"Sn": 20.1, "Sb": 18.5, "O": 13.2, "Br": 31.4}}, "structure": {"cell": {"a": 5.561, "b": 12.684, "c": 5.471}, "sites": [["Sn", "4c", 0, 0.1035, 0.25], ["Sb", "4c", 0, 0.4195, 0.25], ["O", "8e", 0.2678, 0, 0], ["Br", "4c", 0, 0.7558, 0.25]], "relaxed_in": "r²SCAN", "starting_structure": "a calculated one from the Alexandria database"}, "ground_state": {"method": "r²SCAN", "program": "our DFT code", "energy_above_hull_meV_per_atom": 81, "magnetic_order": "none"}, "run_times": {"this_property": ["Our DFT code, r²SCAN single point with Bader charges (10 atoms, 200 k-points): 22 s on 4 vCPUs (Intel Xeon)."]}}